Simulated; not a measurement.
{"formula": "Ca4Ga2Sn5", "space_group": "P2/m", "property": "Mössbauer parameters", "of": {"nucleus": "119Sn"}, "method": {"name": "r²SCAN", "program": "dft", "known_error": "In our tests its isomer shifts missed 27 measured ones by 0.12 mm/s on average, and its splittings were typically a quarter off, and too large for tin(II)."}, "notes": ["The parameters are for atoms at rest. Velocities are for the γ ray of 23.87 keV. The splitting has the sign of eQVzz, for the excited level's tabulated quadrupole moment Q of −132 mb (Stone, IAEA, INDC(NDS)-0833, 2021). A site's number counts its element's sites in the structure's order.", "The isomer shift is against CaSnO₃ or SnO₂, from the density at the nucleus by a straight line that is fitted to the measured shifts of 27 sites. How well it ranks similar crystals hasn't been tested.", "Spin–orbit coupling is left out, which can move the gradients at and beside Sn. In our tests it moved some heavy elements' by next to nothing, and Bi's in Bi₂Se₃ by over half.", "Where the asymmetry is near 1, the signs and Vzz's axis say little."], "values": {"sites": {"Sn1": {"isomer_shift_mm_per_s": 2.52, "quadrupole_splitting_mm_per_s": -2.01, "Vzz_1e21_V_per_m2": 21.5, "asymmetry": 0.91, "Vzz_axis": "at 48° to its shortest bond (to Sn)"}, "Sn2": {"isomer_shift_mm_per_s": 2.11, "quadrupole_splitting_mm_per_s": -1.25, "Vzz_1e21_V_per_m2": 13.3, "asymmetry": 0.92, "Vzz_axis": "along c"}, "Sn3": {"isomer_shift_mm_per_s": 2.03, "quadrupole_splitting_mm_per_s": 0.97, "Vzz_1e21_V_per_m2": -11.1, "asymmetry": 0.58, "Vzz_axis": "along b"}}, "mean_isomer_shift_mm_per_s": 2.16}, "structure": {"cell": {"a": 7.556, "b": 4.607, "c": 8.732, "beta": 89.96}, "sites": [["Ca", "2m", 0.2458, 0, 0.6159], ["Ca", "2m", 0.2813, 0, 0.134], ["Ga", "2n", 0.4229, 0.5, 0.3804], ["Sn", "1b", 0, 0.5, 0], ["Sn", "2n", 0.0751, 0.5, 0.3452], ["Sn", "2n", 0.3801, 0.5, 0.8719]], "relaxed_in": "r²SCAN", "starting_structure": "a calculated one from the Alexandria database"}, "ground_state": {"method": "r²SCAN", "program": "dft", "energy_above_hull_meV_per_atom": 55, "magnetic_order": "none"}, "notes_on_the_results": {"notes": ["By Löwdin's projections, Sn1's valence shell holds 1.55 s and 2.72 p electrons, of which the p orbital along the axis of Vzz holds 0.69 electrons, and the two across it 1.02 each on average; Sn2's valence shell holds 1.40 s and 2.95 p electrons, of which the p orbital along the axis of Vzz holds 0.84 electrons, and the two across it 1.05 each on average; Sn3's valence shell holds 1.38 s and 2.98 p electrons, of which the p orbital along the axis of Vzz holds 1.19 electrons, and the two across it 0.90 each on average. These counts move charge from anions to cations, so they compare only between sites with like neighbours, and to about 0.03 electron. In our tests such counts followed large changes of a gradient, but not always those of about 10%. In a few test crystals an s electron was worth about +3.6 mm/s of shift, and a p electron −0.4."]}, "run_times": {"this_property": ["r²SCAN single point with electric field gradients, 2 runs (11 atoms): 12 s (288 k-points) and 20 s (600 k-points) on 16 vCPUs (AMD EPYC).", "r²SCAN single point (11 atoms, 288 k-points): 19 s on 16 vCPUs (AMD EPYC).", "Together these used 14 vCPU-minutes."]}}